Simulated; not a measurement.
{"material": "amorphous SiO₂/largely crystalline HfO₂ with an oxide layer of 75% Ta and 25% Pm", "family": "dipole layers between amorphous silica and largely crystalline hafnia", "design": {"dopant": "Pm", "codopant": "Ta", "share": 75}, "added_cations_1e14_per_cm2": {"Pm": 1.81, "Ta": 5.44}, "method": "Learned potentials made this structure. NEP89 quenched the two films, and PET-MAD relaxed them, and then, with every mass set to 25 u, melted the middle of the stack at 5000 K, held it at 3200 K for 4.5 ps, cooled it to 1400 K in 9 ps and then to 100 K, and relaxed it. r²SCAN in our DFT code at 500 eV (PAW, Γ point, dipole correction) then relaxed it for up to 12 steps, towards 0.12 eV/Å. Atoms tagged 0 stayed where the potentials put them, and those tagged 2 moved as one body. The undoped stacks' and crystalline oxides' values were calculated beforehand in our DFT code, with the same PAW files. A threshold shift is the vacuum step of a blank, which is the same stack with a layer of HfO₂, less this stack's. The learned potential is poor for open 4f shells, so it melted La in place of Pm, and only the DFT relaxation tells the two apart. There Pm is trivalent, with its 4f electrons held in the core, so their levels are left out of the gap.", "check_against_measurements": "This method missed its check: for six elements, differences between mean shifts were 0.32 V off, where 0.25 was allowed and predicting no change gives 0.44. That supports a large change's direction, and not its size. The other quantities are unchecked. No measured shift was compared for Pm.", "limits": "There is no silicon channel, gate metal or fixed charge, and the layer was put at the interface by hand. The potentials have no explicit long-range electrostatics. PET-MAD's energies favour large dipoles more than r²SCAN's do, so it probably exaggerates differences between layers. The slab's free faces can set its gap. The melt's height is fixed by an assumed volume for each oxide, which the added thickness mostly repeats.", "note": "This is one small glass. Its step scatters from glass to glass by 0.6 to 1.2 V, depending on the layer, so only the mean of many is a prediction. A state's shares are as our DFT code divides it among the atoms, and another division would give other shares.", "caution": "Some of these results are doubtful; see the notes after them.", "zero_of_the_shifts": "The blank only adds HfO₂ to HfO₂, which should shift nothing, yet its vacuum step lies 0.26 ± 0.05 V from that of the stack with no layer, for an unknown cause. So the zero of these shifts is unsure by about that much, and those from the blank were mostly more negative than the measured ones. This layer's mean shift is negative from the blank and positive from the stack with no layer, so the calculation doesn't show which way it moves a threshold.", "threshold_shift_of_all_cells_V": {"mean": -0.23, "standard_error": 0.068, "cells": 128, "mean_from_the_stack_with_no_layer": 0.035}, "r2SCAN": {"vacuum_step_hafnia_less_silica_eV": -2.064, "slab_gap_eV": 3.409, "highest_filled_state_shares": {"O": 0.95, "Si": 0.03, "Hf": 0.01, "Ta": 0.0, "Pm": 0.01}, "lowest_empty_state_shares": {"O": 0.35, "Si": 0.0, "Hf": 0.1, "Ta": 0.55, "Pm": 0.01}, "threshold_shift_V": 0.514, "largest_force_left_eV_per_angstrom": 0.372, "dopants": {"Pm": {"effective_coordination_number": 5.04, "oxygen_bond_angstrom": 2.346, "share_of_its_oxygens_on_Si": 0.36, "share_of_its_oxygens_on_Hf": 0.45}, "Ta": {"effective_coordination_number": 5.07, "oxygen_bond_angstrom": 1.95, "share_of_its_oxygens_on_Si": 0.08, "share_of_its_oxygens_on_Hf": 0.56}}, "Si_O_Si_bridges": 44, "oxygens_on_one_Si": 8, "O_O_bonds": 0}, "structure_from_the_learned_potentials": {"cell_angstrom": [10.5, 10.5, 30.0], "elements": "O O Si O O O O O O O Si O O O Si Si O O Si Si O O Si Si O O Si O Si Si O Si Si Si Si Si O Si Si O Si O Si O O O O O Si O O O O O O Si O O O O O O O Si O O Si O O O O O Hf O O Hf O O O O O Hf Hf Hf O Hf O O O O Hf O O O Hf O O Hf Hf O O O O O O O Hf O O O Hf Hf Hf O O O O O O O O Hf O O O Hf Hf Hf O Hf O Hf O O Hf O O O O Hf Hf Hf O O O O Ta O O O O O O Pm Ta O O O O Pm O O O Ta O O O Ta Ta Ta", "tags": "01011101001011010000100101111100011100000000010100001111011111011111100021121221221111222221221111221121121221112112212122112112122221121122122111111111111111111111111111", "positions_angstrom": [[8.918, 8.432, 8.557], [3.076, 10.44, 12.512], [9.775, 1.052, 7.324], [7.706, 8.13, 10.982], [0.797, 0.671, 11.567], [5.308, 0.676, 11.251], [4.837, 8.443, 8.155], [9.935, 6.613, 10.312], [6.283, 1.078, 8.771], [0.777, 1.049, 6.736], [8.317, 9.552, 11.658], [5.702, 6.305, 5.727], [1.522, 0.9, 14.254], [5.104, 6.645, 10.155], [7.134, 6.383, 6.599], [1.491, 10.5, 12.871], [3.78, 4.45, 5.472], [2.109, 9.531, 5.611], [1.842, 8.138, 6.453], [5.511, 2.351, 8.126], [8.075, 10.001, 13.158], [2.535, 3.349, 7.426], [4.111, 5.93, 6.123], [8.58, 3.513, 10.647], [6.579, 3.515, 7.903], [0.825, 9.09, 13.282], [0.334, 1.485, 10.234], [3.396, 6.23, 11.926], [0.251, 7.737, 14.042], [9.116, 7.992, 10.096], [4.159, 5.885, 7.747], [8.142, 3.76, 7.625], [2.794, 3.078, 8.995], [0.952, 0.544, 15.744], [2.584, 4.861, 11.542], [10.063, 5.799, 11.733], [8.94, 2.442, 7.024], [2.239, 0.499, 6.31], [9.228, 8.556, 6.967], [8.087, 7.658, 6.197], [5.133, 6.892, 8.59], [8.111, 5.044, 6.6], [3.501, 2.99, 6.161], [4.367, 2.756, 9.194], [4.866, 2.257, 6.651], [9.88, 2.599, 10.901], [2.849, 6.98, 5.804], [4.4, 6.997, 14.961], [3.508, 9.333, 8.485], [3.264, 0.193, 7.591], [6.653, 6.576, 8.141], [2.259, 8.384, 8.022], [9.799, 9.186, 10.993], [1.01, 5.065, 11.869], [9.843, 0.387, 15.644], [4.175, 10.021, 11.433], [0.204, 7.961, 6.509], [2.645, 4.394, 9.984], [7.155, 2.692, 10.829], [4.775, 8.599, 11.917], [7.822, 0.23, 10.667], [3.328, 3.733, 12.512], [8.663, 4.085, 9.136], [6.602, 1.191, 10.398], [3.436, 9.758, 10.015], [8.813, 4.734, 11.699], [4.818, 6.999, 11.693], [1.731, 2.011, 9.57], [1.297, 9.527, 16.368], [9.102, 10.183, 6.714], [2.8, 1.732, 5.379], [9.939, 0.973, 8.944], [10.26, 7.922, 24.195], [3.018, 2.663, 18.594], [6.712, 6.807, 19.63], [6.76, 2.674, 24.197], [4.967, 2.438, 20.427], [1.513, 3.967, 24.569], [3.26, 1.199, 22.807], [5.139, 4.961, 20.868], [10.258, 9.173, 22.611], [3.26, 2.673, 24.195], [6.732, 8.554, 20.679], [10.346, 8.939, 20.472], [8.17, 7.881, 17.696], [8.614, 6.36, 19.087], [8.51, 1.528, 24.621], [3.26, 6.45, 22.809], [6.761, 6.449, 22.809], [8.509, 9.217, 24.569], [8.51, 5.337, 23.096], [10.324, 10.168, 18.792], [10.261, 6.451, 22.805], [1.509, 1.526, 24.619], [1.461, 1.186, 18.93], [1.917, 5.512, 17.39], [4.789, 7.799, 20.78], [10.181, 3.605, 20.508], [3.26, 7.923, 24.196], [5.01, 1.527, 24.621], [1.522, 2.502, 20.605], [8.466, 5.002, 20.874], [10.26, 1.2, 22.808], [8.707, 7.731, 20.616], [0.047, 7.533, 18.664], [5.011, 6.777, 24.621], [3.301, 3.508, 20.605], [6.759, 9.172, 22.612], [10.259, 3.924, 22.615], [1.443, 1.515, 16.93], [4.782, 6.415, 19.252], [9.743, 9.112, 16.896], [6.762, 7.922, 24.196], [1.377, 5.076, 20.98], [7.284, 4.577, 18.494], [5.006, 3.968, 24.57], [8.507, 3.969, 24.571], [5.188, 7.91, 17.806], [6.76, 1.2, 22.809], [4.94, 10.304, 20.926], [8.512, 6.776, 24.621], [5.01, 0.086, 23.096], [6.665, 9.829, 19.171], [6.856, 1.988, 18.922], [3.26, 3.923, 22.611], [5.146, 0.815, 19.07], [6.825, 3.606, 20.386], [1.509, 0.087, 23.094], [10.118, 2.201, 18.96], [5.01, 5.337, 23.097], [5.009, 9.217, 24.569], [8.509, 0.088, 23.096], [6.76, 3.922, 22.613], [7.671, 2.938, 15.947], [3.165, 9.046, 20.479], [1.508, 9.217, 24.567], [10.296, 5.068, 19.049], [8.465, 2.46, 20.795], [3.26, 9.171, 22.612], [10.26, 2.673, 24.197], [8.545, 0.951, 19.247], [1.509, 5.337, 23.097], [1.509, 6.777, 24.621], [2.949, 7.52, 18.919], [5.2, 1.826, 14.153], [5.042, 3.045, 16.997], [6.52, 9.026, 17.194], [3.214, 10.462, 18.97], [1.448, 7.678, 20.786], [3.168, 5.046, 19.345], [1.492, 6.973, 14.687], [6.612, 8.533, 15.306], [7.166, 5.862, 15.956], [2.736, 7.632, 16.376], [4.254, 3.349, 14.141], [5.558, 4.57, 14.656], [5.483, 0.102, 17.071], [5.989, 6.517, 12.735], [8.105, 10.372, 17.214], [7.473, 0.806, 14.94], [1.465, 10.297, 20.899], [2.944, 3.632, 15.5], [9.683, 8.096, 15.226], [1.429, 6.22, 19.367], [4.694, 5.412, 17.376], [8.62, 10.277, 20.911], [9.904, 6.824, 12.967], [6.569, 4.152, 16.703], [3.294, 4.087, 17.315], [6.112, 6.747, 14.627]]}, "structure_after_r2SCAN": {"cell_angstrom": [10.5, 10.5, 30.0], "elements": "O O Si O O O O O O O Si O O O Si Si O O Si Si O O Si Si O O Si O Si Si O Si Si Si Si Si O Si Si O Si O Si O O O O O Si O O O O O O Si O O O O O O O Si O O Si O O O O O Hf O O Hf O O O O O Hf Hf Hf O Hf O O O O Hf O O O Hf O O Hf Hf O O O O O O O Hf O O O Hf Hf Hf O O O O O O O O Hf O O O Hf Hf Hf O Hf O Hf O O Hf O O O O Hf Hf Hf O O O O Ta O O O O O O Pm Ta O O O O Pm O O O Ta O O O Ta Ta Ta", "tags": "01011101001011010000100101111100011100000000010100001111011111011111100021121221221111222221221111221121121221112112212122112112122221121122122111111111111111111111111111", "positions_angstrom": [[8.918, 8.432, 8.557], [2.989, 10.387, 12.523], [9.775, 1.052, 7.324], [7.61, 8.061, 10.886], [0.738, 0.579, 11.493], [5.268, 0.626, 11.24], [4.837, 8.443, 8.155], [9.85, 6.514, 10.223], [6.283, 1.078, 8.771], [0.777, 1.049, 6.736], [8.219, 9.461, 11.589], [5.702, 6.305, 5.727], [1.3, 0.816, 14.18], [5.046, 6.618, 10.139], [7.134, 6.383, 6.599], [1.384, 10.412, 12.806], [3.78, 4.45, 5.472], [2.109, 9.531, 5.611], [1.842, 8.138, 6.453], [5.511, 2.351, 8.126], [7.928, 9.901, 13.079], [2.535, 3.349, 7.426], [4.111, 5.93, 6.123], [8.546, 3.459, 10.624], [6.579, 3.515, 7.903], [0.703, 9.012, 13.23], [0.33, 1.482, 10.211], [3.278, 6.224, 11.882], [0.035, 7.664, 13.914], [9.053, 7.907, 10.064], [4.159, 5.885, 7.747], [8.142, 3.76, 7.625], [2.794, 3.078, 8.995], [0.596, 0.458, 15.599], [2.502, 4.82, 11.54], [9.971, 5.721, 11.653], [8.94, 2.442, 7.024], [2.239, 0.499, 6.31], [9.228, 8.556, 6.967], [8.087, 7.658, 6.197], [5.133, 6.892, 8.59], [8.111, 5.044, 6.6], [3.501, 2.99, 6.161], [4.367, 2.756, 9.194], [4.866, 2.257, 6.651], [9.862, 2.569, 10.902], [2.849, 6.98, 5.804], [4.095, 6.983, 14.83], [3.508, 9.333, 8.485], [3.264, 0.193, 7.591], [6.653, 6.576, 8.141], [2.259, 8.384, 8.022], [9.722, 9.076, 11.003], [0.92, 5.024, 11.83], [9.489, 0.304, 15.462], [4.107, 10.002, 11.434], [0.204, 7.961, 6.509], [2.611, 4.386, 9.976], [7.134, 2.635, 10.822], [4.683, 8.572, 11.915], [7.785, 0.173, 10.618], [3.219, 3.705, 12.522], [8.663, 4.085, 9.136], [6.568, 1.145, 10.39], [3.384, 9.751, 10.013], [8.727, 4.663, 11.694], [4.696, 6.976, 11.651], [1.739, 2.001, 9.577], [0.922, 9.461, 16.27], [9.102, 10.183, 6.714], [2.8, 1.732, 5.379], [9.939, 0.973, 8.944], [9.663, 7.776, 23.882], [2.828, 2.49, 18.314], [6.149, 6.703, 19.335], [6.163, 2.528, 23.885], [4.467, 2.309, 20.325], [0.916, 3.821, 24.257], [2.663, 1.052, 22.495], [4.558, 4.854, 20.558], [9.661, 9.027, 22.299], [2.663, 2.526, 23.883], [6.203, 8.466, 20.355], [9.761, 8.809, 20.172], [7.635, 7.938, 17.51], [8.012, 6.27, 18.723], [7.913, 1.382, 24.309], [2.663, 6.303, 22.497], [6.164, 6.302, 22.497], [7.911, 9.071, 24.257], [7.913, 5.19, 22.784], [9.753, 10.098, 18.535], [9.664, 6.305, 22.493], [0.912, 1.38, 24.307], [0.879, 1.051, 18.7], [1.418, 5.431, 17.103], [4.238, 7.706, 20.462], [9.585, 3.52, 20.175], [2.663, 7.777, 23.884], [4.413, 1.38, 24.308], [0.996, 2.439, 20.21], [7.908, 4.882, 20.581], [9.662, 1.054, 22.496], [8.149, 7.588, 20.308], [-0.501, 7.458, 18.333], [4.414, 6.63, 24.309], [2.807, 3.4, 20.296], [6.162, 9.026, 22.3], [9.662, 3.778, 22.302], [0.996, 1.514, 16.756], [4.225, 6.309, 18.958], [9.263, 9.035, 16.677], [6.164, 7.775, 23.884], [0.738, 4.976, 20.662], [6.745, 4.468, 18.257], [4.409, 3.821, 24.258], [7.91, 3.822, 24.259], [4.694, 7.8, 17.482], [6.163, 1.053, 22.497], [4.328, 10.198, 20.632], [7.915, 6.63, 24.309], [4.413, -0.06, 22.784], [6.098, 9.813, 18.899], [6.214, 1.94, 18.59], [2.663, 3.777, 22.299], [4.479, 0.786, 18.833], [6.256, 3.492, 20.108], [0.912, -0.059, 22.782], [9.524, 2.1, 18.67], [4.413, 5.191, 22.785], [4.412, 9.071, 24.257], [7.912, -0.058, 22.784], [6.163, 3.776, 22.301], [7.346, 2.877, 15.765], [2.592, 8.904, 20.178], [0.911, 9.071, 24.255], [9.708, 4.976, 18.699], [7.87, 2.33, 20.486], [2.663, 9.025, 22.3], [9.663, 2.526, 23.885], [7.918, 0.869, 18.937], [0.912, 5.191, 22.785], [0.912, 6.63, 24.309], [2.41, 7.412, 18.599], [5.136, 1.729, 13.914], [4.534, 2.952, 16.278], [5.954, 9.064, 16.947], [2.605, 10.329, 18.71], [0.882, 7.56, 20.456], [2.576, 4.951, 19.088], [1.229, 6.849, 14.561], [6.269, 8.57, 15.098], [6.827, 5.824, 15.927], [2.387, 7.606, 16.189], [4.08, 3.182, 14.174], [5.324, 4.559, 14.47], [4.808, 0.041, 16.859], [5.874, 6.484, 12.672], [7.564, 10.383, 16.903], [7.198, 0.755, 14.692], [0.868, 10.182, 20.614], [2.416, 3.577, 15.196], [9.405, 7.992, 15.052], [0.851, 6.094, 19.03], [4.204, 5.201, 17.156], [8.012, 10.133, 20.599], [9.718, 6.792, 12.821], [6.16, 4.05, 16.409], [2.745, 3.969, 16.98], [5.818, 6.723, 14.537]]}, "notes_on_the_results": {"known_limit": "Where our DFT code holds a lanthanide's 4f shell in the core, it uses pslibrary's PAW files with an added f projector. That projector was set by agreement with VASP, so a repeat in VASP isn't wholly independent. "}, "run_times": ["melt and quench of 2 cells with the learned potential PET-MAD, 64 runs (170 atoms): 2,063 to 6,745 s each on 4 vCPUs (AMD EPYC, Intel Xeon).", "r²SCAN relaxation in our DFT code, 128 runs (170 atoms): 132 to 729 s each on 16 vCPUs (AMD EPYC, Intel Xeon).", "HSE06 single point in our DFT code, 4 runs (170 atoms): 686 to 1,830 s each on 16 vCPUs (AMD EPYC, Intel Xeon)."]}